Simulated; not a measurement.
{"material": "amorphous Ti₀.₈B₀.₂O₁.₃₈N₀.₃₅ on GaN", "family": "amorphous insulators on GaN and silicon carbide", "design": {"channel": "GaN", "host": "Ti", "guest": "B", "share": 0.2, "nitrogen": 0.2}, "what": "one periodic stack of amorphous Ti₀.₈B₀.₂O₁.₃₈N₀.₃₅ and GaN(0001), with two interfaces", "formula": "Ga120Ti36B9H18N137O69", "method": "Quenched from the melt with the learned potential PET-MAD, and partly relaxed in r²SCAN with the channel's inner planes held. The barriers use this stack's line-up, HSE06 edges for the channel, and dielectric-dependent PBE0 edges for the vibrating glass. The channel is two mirrored halves, whose backs are capped with hydrogen and face each other across a gap.", "check_against_measurements": {"summary": "Barriers for holes were compared with 18 photoemission values from three groups, mostly of simple oxides on GaN. A change of insulator within one group's values was 0.63 eV off, against 1.03 eV for predicting no change, but among the metal oxides alone it was hardly better than predicting no change. Barriers for electrons failed the same check (1.6 eV off, no better than no change), and oxynitrides, the interface's own dipole and the other properties are unchecked.", "properties": {"barrier for holes": {"bar": "missed, with an error in a change of 0.63 eV, where 0.5 was allowed and predicting no change gives 1.03", "least_change_taken_as_resolved": "0.65 eV"}}, "failed": {"barrier for electrons": "an error in a change of 1.63 eV, against a bar of 0.50 and 1.60 for predicting no change"}}, "known_limit": "Against 12 measured cases on GaN and SiC, ten of this method's conduction edges were within about 0.8 eV, as often high as low. MgO's was about 3 eV too low, and that of an oxide of Al and Ti 1.5 eV too high. So a change in the barrier for electrons between insulators was no better than predicting none.", "caveats": ["By our own rule, a cell is partly crystallised if its cations' strongest Bragg peak is over half a perfect crystal's. Glassy ones have 0.15 to 0.4 of it, and some lie between.", "The hybrid's gaps of these glasses can miss those of real films by about 2 eV either way. Silica's is 9.9 eV against a measured 8.9 (Afanas'ev and Stesmans, 2000), and MgO's barriers on GaN are 2.3 eV for holes and 0.1 for electrons, against a measured 1.2 and 2.8 (Supardan and colleagues, 2019)."], "against_photoemission": "This very pair wasn't compared. In the check's TiO₂ on GaN, the insulator's conduction edge over the channel's valence edge is 0.53 eV above one group's measured value, and the barrier for holes is 0.34 eV above one group's measured value. Nitrogen moves the valence edge, and this design may miss by another amount.", "quench_ps": 13.8, "partly_crystallised": false, "strongest_bragg_peak_of_the_cations": 0.187, "barriers_ev": {"electrons": 0.764, "holes": 0.057}, "r2scan_gap_at_one_k_point_ev": 1.938, "largest_force_left_ev_angstrom": 0.078, "structure_from_learned_potential": {"lattice_angstrom": [[9.567, 5.524, 0.0], [-9.567, 5.524, 0.0], [0.0, 0.0, 47.12]], "sites_fractional": [["Ga", 0.9946, 0.4969, 0.5945], ["Ga", 0.1658, 0.8328, 0.594], ["Ga", 0.9982, 0.0008, 0.5937], ["Ga", 0.1635, 0.3319, 0.5946], ["Ga", 0.3251, 0.6636, 0.5962], ["Ga", 0.3288, 0.1665, 0.5937], ["Ga", 0.5007, 0.507, 0.5971], ["Ga", 0.6659, 0.8333, 0.5946], ["Ga", 0.4909, 0.0009, 0.5961], ["Ga", 0.6645, 0.3365, 0.5957], ["Ga", 0.8305, 0.665, 0.5921], ["Ga", 0.8266, 0.1636, 0.5981], ["N", 0.1611, 0.6643, 0.581], ["N", 0.3277, 0.0002, 0.5803], ["N", 0.1621, 0.167, 0.5804], ["N", 0.3313, 0.4999, 0.5826], ["N", 0.4956, 0.8333, 0.5836], ["N", 0.4976, 0.3377, 0.5829], ["N", 0.6644, 0.6674, 0.5808], ["N", 0.8295, 0.0009, 0.582], ["N", 0.6622, 0.1663, 0.5834], ["N", 0.8308, 0.4983, 0.5804], ["N", 0.9991, 0.8342, 0.5809], ["N", 0.9938, 0.3288, 0.5821], ["Ga", 0.1659, 0.6662, 0.54], ["Ga", 0.3327, 1.0, 0.5396], ["Ga", 0.1661, 0.1668, 0.5397], ["Ga", 0.3334, 0.5, 0.5408], ["Ga", 0.499, 0.8334, 0.5411], ["Ga", 0.5002, 0.3347, 0.5409], ["Ga", 0.6658, 0.6664, 0.5398], ["Ga", 0.8329, 0.0007, 0.5405], ["Ga", 0.6666, 0.1667, 0.5412], ["Ga", 0.8333, 0.4993, 0.5397], ["Ga", 0.0006, 0.8338, 0.5398], ["Ga", 0.9988, 0.3321, 0.5407], ["N", 0.0, 0.5, 0.5267], ["N", 0.1667, 0.8333, 0.5267], ["N", 0.0, 0.0, 0.5267], ["N", 0.1667, 0.3333, 0.5267], ["N", 0.3333, 0.6667, 0.5267], ["N", 0.3333, 0.1667, 0.5267], ["N", 0.5, 0.5, 0.5267], ["N", 0.6667, 0.8333, 0.5267], ["N", 0.5, 0.0, 0.5267], ["N", 0.6667, 0.3333, 0.5267], ["N", 0.8333, 0.6667, 0.5267], ["N", 0.8333, 0.1667, 0.5267], ["Ga", 0.0, 0.5, 0.4852], ["Ga", 0.1667, 0.8333, 0.4852], ["Ga", 0.0, 0.0, 0.4852], ["Ga", 0.1667, 0.3333, 0.4852], ["Ga", 0.3333, 0.6667, 0.4852], ["Ga", 0.3333, 0.1667, 0.4852], ["Ga", 0.5, 0.5, 0.4852], ["Ga", 0.6667, 0.8333, 0.4852], ["Ga", 0.5, 0.0, 0.4852], ["Ga", 0.6667, 0.3333, 0.4852], ["Ga", 0.8333, 0.6667, 0.4852], ["Ga", 0.8333, 0.1667, 0.4852], ["N", 0.1667, 0.6667, 0.4716], ["N", 0.3333, 1.0, 0.4716], ["N", 0.1667, 0.1667, 0.4716], ["N", 0.3333, 0.5, 0.4716], ["N", 0.5, 0.8333, 0.4716], ["N", 0.5, 0.3333, 0.4716], ["N", 0.6667, 0.6667, 0.4716], ["N", 0.8333, 1.0, 0.4716], ["N", 0.6667, 0.1667, 0.4716], ["N", 0.8333, 0.5, 0.4716], ["N", 0.0, 0.8333, 0.4716], ["N", 1.0, 0.3333, 0.4716], ["Ga", 0.1667, 0.6667, 0.4301], ["Ga", 0.3333, 1.0, 0.4301], ["Ga", 0.1667, 0.1667, 0.4301], ["Ga", 0.3333, 0.5, 0.4301], ["Ga", 0.5, 0.8333, 0.4301], ["Ga", 0.5, 0.3333, 0.4301], ["Ga", 0.6667, 0.6667, 0.4301], ["Ga", 0.8333, 1.0, 0.4301], ["Ga", 0.6667, 0.1667, 0.4301], ["Ga", 0.8333, 0.5, 0.4301], ["Ga", 0.0, 0.8333, 0.4301], ["Ga", 1.0, 0.3333, 0.4301], ["N", 0.0, 0.5, 0.4165], ["N", 0.1667, 0.8333, 0.4165], ["N", 0.0, 0.0, 0.4165], ["N", 0.1667, 0.3333, 0.4165], ["N", 0.3333, 0.6667, 0.4165], ["N", 0.3333, 0.1667, 0.4165], ["N", 0.5, 0.5, 0.4165], ["N", 0.6667, 0.8333, 0.4165], ["N", 0.5, 0.0, 0.4165], ["N", 0.6667, 0.3333, 0.4165], ["N", 0.8333, 0.6667, 0.4165], ["N", 0.8333, 0.1667, 0.4165], ["Ga", 0.0, 0.5, 0.375], ["Ga", 0.1667, 0.8333, 0.375], ["Ga", 0.0, 0.0, 0.375], ["Ga", 0.1667, 0.3333, 0.375], ["Ga", 0.3333, 0.6667, 0.375], ["Ga", 0.3333, 0.1667, 0.375], ["Ga", 0.5, 0.5, 0.375], ["Ga", 0.6667, 0.8333, 0.375], ["Ga", 0.5, 0.0, 0.375], ["Ga", 0.6667, 0.3333, 0.375], ["Ga", 0.8333, 0.6667, 0.375], ["Ga", 0.8333, 0.1667, 0.375], ["N", 0.1667, 0.6667, 0.3614], ["N", 0.3333, 1.0, 0.3614], ["N", 0.1667, 0.1667, 0.3614], ["N", 0.3333, 0.5, 0.3614], ["N", 0.5, 0.8333, 0.3614], ["N", 0.5, 0.3333, 0.3614], ["N", 0.6667, 0.6667, 0.3614], ["N", 0.8333, 1.0, 0.3614], ["N", 0.6667, 0.1667, 0.3614], ["N", 0.8333, 0.5, 0.3614], ["N", 0.0, 0.8333, 0.3614], ["N", 1.0, 0.3333, 0.3614], ["H", 0.3333, 1.0, 0.3397], ["H", 0.1667, 0.1667, 0.3397], ["H", 0.3333, 0.5, 0.3397], ["H", 0.5, 0.8333, 0.3397], ["H", 0.6667, 0.6667, 0.3397], ["H", 0.6667, 0.1667, 0.3397], ["H", 0.8333, 0.5, 0.3397], ["H", 0.0, 0.8333, 0.3397], ["H", 1.0, 0.3333, 0.3397], ["Ga", 0.9934, 0.4938, 0.0006], ["Ga", 0.1681, 0.8331, 0.9998], ["Ga", 0.9962, 0.9995, 0.9982], ["Ga", 0.1667, 0.3382, 0.9991], ["Ga", 0.3368, 0.6674, 0.0004], ["Ga", 0.3332, 0.1672, 0.0023], ["Ga", 0.4981, 0.497, 0.0002], ["Ga", 0.6658, 0.8363, 0.0013], ["Ga", 0.5006, 0.0001, 0.0001], ["Ga", 0.6665, 0.3355, 0.9968], ["Ga", 0.8335, 0.6683, 0.0074], ["Ga", 0.837, 0.1665, 0.9979], ["N", 0.1644, 0.6633, 0.0118], ["N", 0.3335, 0.9997, 0.0141], ["N", 0.164, 0.1679, 0.0126], ["N", 0.3344, 0.5, 0.0141], ["N", 0.4999, 0.8339, 0.0149], ["N", 0.5021, 0.3329, 0.0137], ["N", 0.6646, 0.6666, 0.0132], ["N", 0.8339, 0.0004, 0.014], ["N", 0.6702, 0.17, 0.0116], ["N", 0.8302, 0.4998, 0.0142], ["N", 0.001, 0.8349, 0.014], ["N", 0.9989, 0.332, 0.0141], ["Ga", 0.1666, 0.6661, 0.0545], ["Ga", 0.334, 0.9999, 0.0554], ["Ga", 0.1658, 0.1672, 0.0546], ["Ga", 0.3329, 0.4996, 0.0551], ["Ga", 0.4998, 0.8336, 0.0556], ["Ga", 0.5012, 0.3334, 0.0551], ["Ga", 0.6646, 0.6667, 0.0559], ["Ga", 0.8341, 0.001, 0.055], ["Ga", 0.6679, 0.1674, 0.0539], ["Ga", 0.8326, 0.4978, 0.0559], ["Ga", 0.0021, 0.8358, 0.0558], ["Ga", 0.9998, 0.3322, 0.055], ["N", 0.0, 0.5, 0.0687], ["N", 0.1667, 0.8333, 0.0687], ["N", 0.0, 0.0, 0.0687], ["N", 0.1667, 0.3333, 0.0687], ["N", 0.3333, 0.6667, 0.0687], ["N", 0.3333, 0.1667, 0.0687], ["N", 0.5, 0.5, 0.0687], ["N", 0.6667, 0.8333, 0.0687], ["N", 0.5, 0.0, 0.0687], ["N", 0.6667, 0.3333, 0.0687], ["N", 0.8333, 0.6667, 0.0687], ["N", 0.8333, 0.1667, 0.0687], ["Ga", 0.0, 0.5, 0.1102], ["Ga", 0.1667, 0.8333, 0.1102], ["Ga", 0.0, 0.0, 0.1102], ["Ga", 0.1667, 0.3333, 0.1102], ["Ga", 0.3333, 0.6667, 0.1102], ["Ga", 0.3333, 0.1667, 0.1102], ["Ga", 0.5, 0.5, 0.1102], ["Ga", 0.6667, 0.8333, 0.1102], ["Ga", 0.5, 0.0, 0.1102], ["Ga", 0.6667, 0.3333, 0.1102], ["Ga", 0.8333, 0.6667, 0.1102], ["Ga", 0.8333, 0.1667, 0.1102], ["N", 0.1667, 0.6667, 0.1238], ["N", 0.3333, 1.0, 0.1238], ["N", 0.1667, 0.1667, 0.1238], ["N", 0.3333, 0.5, 0.1238], ["N", 0.5, 0.8333, 0.1238], ["N", 0.5, 0.3333, 0.1238], ["N", 0.6667, 0.6667, 0.1238], ["N", 0.8333, 1.0, 0.1238], ["N", 0.6667, 0.1667, 0.1238], ["N", 0.8333, 0.5, 0.1238], ["N", 0.0, 0.8333, 0.1238], ["N", 1.0, 0.3333, 0.1238], ["Ga", 0.1667, 0.6667, 0.1654], ["Ga", 0.3333, 1.0, 0.1654], ["Ga", 0.1667, 0.1667, 0.1654], ["Ga", 0.3333, 0.5, 0.1654], ["Ga", 0.5, 0.8333, 0.1654], ["Ga", 0.5, 0.3333, 0.1654], ["Ga", 0.6667, 0.6667, 0.1654], ["Ga", 0.8333, 1.0, 0.1654], ["Ga", 0.6667, 0.1667, 0.1654], ["Ga", 0.8333, 0.5, 0.1654], ["Ga", 0.0, 0.8333, 0.1654], ["Ga", 1.0, 0.3333, 0.1654], ["N", 0.0, 0.5, 0.1789], ["N", 0.1667, 0.8333, 0.1789], ["N", 0.0, 0.0, 0.1789], ["N", 0.1667, 0.3333, 0.1789], ["N", 0.3333, 0.6667, 0.1789], ["N", 0.3333, 0.1667, 0.1789], ["N", 0.5, 0.5, 0.1789], ["N", 0.6667, 0.8333, 0.1789], ["N", 0.5, 0.0, 0.1789], ["N", 0.6667, 0.3333, 0.1789], ["N", 0.8333, 0.6667, 0.1789], ["N", 0.8333, 0.1667, 0.1789], ["Ga", 0.0, 0.5, 0.2205], ["Ga", 0.1667, 0.8333, 0.2205], ["Ga", 0.0, 0.0, 0.2205], ["Ga", 0.1667, 0.3333, 0.2205], ["Ga", 0.3333, 0.6667, 0.2205], ["Ga", 0.3333, 0.1667, 0.2205], ["Ga", 0.5, 0.5, 0.2205], ["Ga", 0.6667, 0.8333, 0.2205], ["Ga", 0.5, 0.0, 0.2205], ["Ga", 0.6667, 0.3333, 0.2205], ["Ga", 0.8333, 0.6667, 0.2205], ["Ga", 0.8333, 0.1667, 0.2205], ["N", 0.1667, 0.6667, 0.2341], ["N", 0.3333, 1.0, 0.2341], ["N", 0.1667, 0.1667, 0.2341], ["N", 0.3333, 0.5, 0.2341], ["N", 0.5, 0.8333, 0.2341], ["N", 0.5, 0.3333, 0.2341], ["N", 0.6667, 0.6667, 0.2341], ["N", 0.8333, 1.0, 0.2341], ["N", 0.6667, 0.1667, 0.2341], ["N", 0.8333, 0.5, 0.2341], ["N", 0.0, 0.8333, 0.2341], ["N", 1.0, 0.3333, 0.2341], ["H", 0.3333, 1.0, 0.2557], ["H", 0.1667, 0.1667, 0.2557], ["H", 0.3333, 0.5, 0.2557], ["H", 0.5, 0.8333, 0.2557], ["H", 0.6667, 0.6667, 0.2557], ["H", 0.6667, 0.1667, 0.2557], ["H", 0.8333, 0.5, 0.2557], ["H", 0.0, 0.8333, 0.2557], ["H", 1.0, 0.3333, 0.2557], ["O", 0.9969, 0.9833, 0.8518], ["Ti", 0.1531, 0.6466, 0.6581], ["Ti", 0.0016, 0.3206, 0.6549], ["O", 0.5218, 0.9608, 0.6761], ["Ti", 0.3468, 0.97, 0.6651], ["Ti", 0.9968, 0.9234, 0.887], ["O", 0.1966, 0.8987, 0.7298], ["N", 0.2761, 0.7828, 0.6837], ["O", 0.5064, 0.8301, 0.7299], ["B", 0.8095, 0.3878, 0.9461], ["Ti", 0.0377, 0.9013, 0.707], ["O", 0.9856, 0.66, 0.672], ["O", 0.5159, 0.7986, 0.8599], ["O", 0.6763, 0.8237, 0.6346], ["O", 0.2442, 0.9481, 0.8587], ["O", 0.3038, 0.5501, 0.8118], ["O", 0.9657, 0.3024, 0.7253], ["O", 0.5503, 0.7025, 0.6755], ["O", 0.3827, 0.6777, 0.9623], ["Ti", 0.5032, 0.853, 0.9382], ["Ti", 0.4816, 0.3055, 0.94], ["O", 0.4582, 0.1979, 0.9104], ["Ti", 0.3506, 0.6809, 0.8857], ["Ti", 0.1911, 0.1762, 0.659], ["O", 0.3316, 0.1667, 0.962], ["O", 0.2815, 0.6496, 0.6339], ["N", 0.0512, 0.0429, 0.7292], ["O", 0.4113, 0.8779, 0.8128], ["Ti", 0.36, 0.3719, 0.7543], ["O", 0.0562, 0.8864, 0.7739], ["Ti", 0.4399, 0.7792, 0.6943], ["O", 0.2972, 0.1739, 0.6314], ["O", 0.0837, 0.5816, 0.7417], ["N", 0.8784, 0.1616, 0.9581], ["Ti", 0.6802, 0.9355, 0.8779], ["N", 0.2312, 0.4548, 0.7543], ["Ti", 0.9854, 0.8048, 0.6507], ["O", 0.0535, 0.2464, 0.9071], ["O", 0.6776, 0.8537, 0.962], ["O", 0.3679, 0.3741, 0.917], ["Ti", 0.858, 0.0115, 0.6584], ["O", 0.7047, 0.5325, 0.685], ["O", 0.6123, 0.8318, 0.7891], ["Ti", 0.6583, 0.853, 0.751], ["B", 0.2675, 0.4421, 0.8305], ["O", 0.097, 0.4734, 0.6802], ["O", 0.3623, 0.201, 0.7316], ["Ti", 0.7964, 0.3122, 0.7354], ["O", 0.1935, 0.3049, 0.8216], ["O", 0.8112, 0.3301, 0.6786], ["N", 0.7711, 0.0208, 0.6939], ["O", 0.293, 0.4712, 0.8589], ["O", 0.6518, 0.0796, 0.8687], ["O", 0.7693, 0.2348, 0.7698], ["O", 0.1665, 0.8562, 0.9614], ["Ti", 0.1465, 0.4824, 0.7225], ["Ti", 0.9366, 0.1222, 0.7153], ["O", 0.4897, 0.9691, 0.962], ["Ti", 0.1135, 0.7629, 0.858], ["O", 0.3423, 0.0014, 0.7807], ["O", 0.1553, 0.8184, 0.634], ["O", 0.4859, 0.4755, 0.9612], ["O", 0.1972, 0.6642, 0.8667], ["B", 0.85, 0.3715, 0.891], ["Ti", 0.2307, 0.3426, 0.8908], ["O", 0.9923, 0.9845, 0.6333], ["N", 0.3308, 0.2949, 0.6858], ["O", 0.459, 0.4155, 0.7821], ["B", 0.5832, 0.6976, 0.6472], ["Ti", 0.006, 0.3185, 0.9384], ["N", 0.7703, 0.9583, 0.8412], ["O", 0.2412, 0.514, 0.9095], ["O", 0.1631, 0.9864, 0.6749], ["Ti", 0.5901, 0.9045, 0.8211], ["O", 0.8957, 0.8534, 0.6801], ["Ti", 0.6866, 0.1246, 0.6828], ["N", 0.6722, 0.3549, 0.9559], ["B", 0.7244, 0.2304, 0.7967], ["B", 0.3297, 0.8796, 0.7919], ["O", 0.4256, 0.1335, 0.6879], ["Ti", 0.9164, 0.4724, 0.8263], ["Ti", 0.8059, 0.479, 0.6601], ["O", 0.6837, 0.3775, 0.6337], ["O", 0.1707, 0.3874, 0.9609], ["Ti", 0.6631, 0.2217, 0.8466], ["N", 0.855, 0.3653, 0.9187], ["O", 0.8437, 0.9238, 0.9013], ["O", 0.1451, 0.3143, 0.6344], ["O", 0.498, 0.6787, 0.9147], ["N", 0.7418, 0.3499, 0.8121], ["O", 0.3295, 0.5705, 0.7025], ["N", 0.992, 0.9818, 0.9577], ["Ti", 0.7116, 0.5747, 0.7229], ["O", 0.6611, 0.1071, 0.8126], ["O", 0.8432, 0.6676, 0.6311], ["Ti", 0.0806, 0.7525, 0.7512], ["O", 0.6565, 0.164, 0.7188], ["O", 0.3753, 0.8199, 0.9089], ["O", 0.8317, 0.0198, 0.7527], ["O", 0.7147, 0.7374, 0.7409], ["O", 0.227, 0.7525, 0.78], ["O", 0.9368, 0.7231, 0.7278], ["Ti", 0.9835, 0.0087, 0.7708], ["Ti", 0.8256, 0.9844, 0.9408], ["N", 0.0198, 0.1707, 0.6776], ["N", 0.512, 0.4898, 0.7245], ["Ti", 0.1627, 0.0017, 0.9464], ["O", 0.6664, 0.975, 0.9178], ["N", 0.1861, 0.173, 0.7769], ["O", 0.5172, 0.5672, 0.6353], ["N", 0.9853, 0.0822, 0.8076], ["O", 0.2596, 0.2167, 0.8706], ["O", 0.7561, 0.4511, 0.7388], ["O", 0.4384, 0.0165, 0.6323], ["O", 0.9843, 0.7553, 0.8837], ["O", 0.1643, 0.0134, 0.9079], ["B", 0.377, 0.2097, 0.7016], ["O", 0.9804, 0.4739, 0.634], ["Ti", 0.3472, 0.1216, 0.8765], ["Ti", 0.1968, 0.5561, 0.7831], ["Ti", 0.246, 0.057, 0.758], ["O", 0.9324, 0.4386, 0.9632], ["O", 0.0318, 0.4534, 0.8005], ["Ti", 0.3802, 0.5387, 0.9377], ["Ti", 0.4441, 0.4976, 0.6905], ["B", 0.9132, 0.0089, 0.8336], ["O", 0.5004, 0.212, 0.8535], ["B", 0.1293, 0.1941, 0.8038], ["N", 0.8285, 0.1462, 0.6394], ["N", 0.8472, 0.3764, 0.8629], ["O", 0.995, 0.6631, 0.8286]]}, "structure_after_r2scan": {"lattice_angstrom": [[9.567, 5.524, 0.0], [-9.567, 5.524, 0.0], [0.0, 0.0, 47.12]], "sites_fractional": [["Ga", 0.9962, 0.4956, 0.5955], ["Ga", 0.1673, 0.8309, 0.5947], ["Ga", 0.0003, 0.9984, 0.5943], ["Ga", 0.1674, 0.3316, 0.5946], ["Ga", 0.3272, 0.6627, 0.5962], ["Ga", 0.3312, 0.1661, 0.5941], ["Ga", 0.5033, 0.507, 0.597], ["Ga", 0.6681, 0.8327, 0.5948], ["Ga", 0.4931, 0.9996, 0.5964], ["Ga", 0.6664, 0.3355, 0.5964], ["Ga", 0.8323, 0.6641, 0.5929], ["Ga", 0.8302, 0.1632, 0.5987], ["N", 0.1624, 0.6627, 0.5813], ["N", 0.3295, 0.9992, 0.5808], ["N", 0.1641, 0.1654, 0.5808], ["N", 0.3342, 0.4998, 0.5824], ["N", 0.4977, 0.8325, 0.5836], ["N", 0.5002, 0.3375, 0.5831], ["N", 0.6673, 0.6674, 0.5809], ["N", 0.8326, 0.0004, 0.5822], ["N", 0.6647, 0.1656, 0.5838], ["N", 0.8326, 0.4974, 0.581], ["N", 0.001, 0.8324, 0.5811], ["N", 0.997, 0.3287, 0.5825], ["Ga", 0.1658, 0.6659, 0.5403], ["Ga", 0.3327, 0.9997, 0.54], ["Ga", 0.1662, 0.1666, 0.5399], ["Ga", 0.3338, 0.5001, 0.5408], ["Ga", 0.4993, 0.8333, 0.5412], ["Ga", 0.5007, 0.3348, 0.5411], ["Ga", 0.6664, 0.6665, 0.5399], ["Ga", 0.8334, 0.0008, 0.5407], ["Ga", 0.6669, 0.1666, 0.5415], ["Ga", 0.8336, 0.4993, 0.5401], ["Ga", 0.0007, 0.8335, 0.54], ["Ga", 0.9991, 0.3323, 0.541], ["N", 0.0, 0.5, 0.5267], ["N", 0.1667, 0.8333, 0.5267], ["N", 0.0, 0.0, 0.5267], ["N", 0.1667, 0.3333, 0.5267], ["N", 0.3333, 0.6667, 0.5267], ["N", 0.3333, 0.1667, 0.5267], ["N", 0.5, 0.5, 0.5267], ["N", 0.6667, 0.8333, 0.5267], ["N", 0.5, 0.0, 0.5267], ["N", 0.6667, 0.3333, 0.5267], ["N", 0.8333, 0.6667, 0.5267], ["N", 0.8333, 0.1667, 0.5267], ["Ga", 0.0, 0.5, 0.4852], ["Ga", 0.1667, 0.8333, 0.4852], ["Ga", 0.0, 0.0, 0.4852], ["Ga", 0.1667, 0.3333, 0.4852], ["Ga", 0.3333, 0.6667, 0.4852], ["Ga", 0.3333, 0.1667, 0.4852], ["Ga", 0.5, 0.5, 0.4852], ["Ga", 0.6667, 0.8333, 0.4852], ["Ga", 0.5, 0.0, 0.4852], ["Ga", 0.6667, 0.3333, 0.4852], ["Ga", 0.8333, 0.6667, 0.4852], ["Ga", 0.8333, 0.1667, 0.4852], ["N", 0.1667, 0.6667, 0.4716], ["N", 0.3333, 1.0, 0.4716], ["N", 0.1667, 0.1667, 0.4716], ["N", 0.3333, 0.5, 0.4716], ["N", 0.5, 0.8333, 0.4716], ["N", 0.5, 0.3333, 0.4716], ["N", 0.6667, 0.6667, 0.4716], ["N", 0.8333, 1.0, 0.4716], ["N", 0.6667, 0.1667, 0.4716], ["N", 0.8333, 0.5, 0.4716], ["N", 0.0, 0.8333, 0.4716], ["N", 1.0, 0.3333, 0.4716], ["Ga", 0.1667, 0.6667, 0.4301], ["Ga", 0.3333, 1.0, 0.4301], ["Ga", 0.1667, 0.1667, 0.4301], ["Ga", 0.3333, 0.5, 0.4301], ["Ga", 0.5, 0.8333, 0.4301], ["Ga", 0.5, 0.3333, 0.4301], ["Ga", 0.6667, 0.6667, 0.4301], ["Ga", 0.8333, 1.0, 0.4301], ["Ga", 0.6667, 0.1667, 0.4301], ["Ga", 0.8333, 0.5, 0.4301], ["Ga", 0.0, 0.8333, 0.4301], ["Ga", 1.0, 0.3333, 0.4301], ["N", 0.0, 0.5, 0.4165], ["N", 0.1667, 0.8333, 0.4165], ["N", 0.0, 0.0, 0.4165], ["N", 0.1667, 0.3333, 0.4165], ["N", 0.3333, 0.6667, 0.4165], ["N", 0.3333, 0.1667, 0.4165], ["N", 0.5, 0.5, 0.4165], ["N", 0.6667, 0.8333, 0.4165], ["N", 0.5, 0.0, 0.4165], ["N", 0.6667, 0.3333, 0.4165], ["N", 0.8333, 0.6667, 0.4165], ["N", 0.8333, 0.1667, 0.4165], ["Ga", 0.0, 0.5, 0.375], ["Ga", 0.1667, 0.8333, 0.375], ["Ga", 0.0, 0.0, 0.375], ["Ga", 0.1667, 0.3333, 0.375], ["Ga", 0.3333, 0.6667, 0.375], ["Ga", 0.3333, 0.1667, 0.375], ["Ga", 0.5, 0.5, 0.375], ["Ga", 0.6667, 0.8333, 0.375], ["Ga", 0.5, 0.0, 0.375], ["Ga", 0.6667, 0.3333, 0.375], ["Ga", 0.8333, 0.6667, 0.375], ["Ga", 0.8333, 0.1667, 0.375], ["N", 0.1667, 0.6667, 0.3614], ["N", 0.3333, 1.0, 0.3614], ["N", 0.1667, 0.1667, 0.3614], ["N", 0.3333, 0.5, 0.3614], ["N", 0.5, 0.8333, 0.3614], ["N", 0.5, 0.3333, 0.3614], ["N", 0.6667, 0.6667, 0.3614], ["N", 0.8333, 1.0, 0.3614], ["N", 0.6667, 0.1667, 0.3614], ["N", 0.8333, 0.5, 0.3614], ["N", 0.0, 0.8333, 0.3614], ["N", 1.0, 0.3333, 0.3614], ["H", 0.3333, 1.0, 0.3397], ["H", 0.1667, 0.1667, 0.3397], ["H", 0.3333, 0.5, 0.3397], ["H", 0.5, 0.8333, 0.3397], ["H", 0.6667, 0.6667, 0.3397], ["H", 0.6667, 0.1667, 0.3397], ["H", 0.8333, 0.5, 0.3397], ["H", 0.0, 0.8333, 0.3397], ["H", 1.0, 0.3333, 0.3397], ["Ga", 0.9949, 0.4945, 0.0002], ["Ga", 0.1697, 0.8341, 0.9997], ["Ga", 0.9987, 0.0004, 0.9982], ["Ga", 0.1685, 0.34, 0.9989], ["Ga", 0.339, 0.6685, 0.9999], ["Ga", 0.3352, 0.1687, 0.0021], ["Ga", 0.4994, 0.4977, 0.0001], ["Ga", 0.6679, 0.8375, 0.0009], ["Ga", 0.5022, 0.0008, 0.9997], ["Ga", 0.668, 0.3365, 0.9966], ["Ga", 0.835, 0.669, 0.0068], ["Ga", 0.8391, 0.1674, 0.9975], ["N", 0.1663, 0.664, 0.0117], ["N", 0.3354, 0.0009, 0.014], ["N", 0.1663, 0.1697, 0.0127], ["N", 0.3362, 0.5015, 0.0141], ["N", 0.5019, 0.835, 0.0147], ["N", 0.5039, 0.334, 0.0138], ["N", 0.6662, 0.6675, 0.0132], ["N", 0.8359, 0.0014, 0.014], ["N", 0.6719, 0.1709, 0.0116], ["N", 0.8321, 0.5007, 0.014], ["N", 0.0028, 0.8355, 0.014], ["N", 0.0007, 0.3332, 0.014], ["Ga", 0.1668, 0.6661, 0.0543], ["Ga", 0.3344, 0.0002, 0.0552], ["Ga", 0.1661, 0.1676, 0.0545], ["Ga", 0.333, 0.4998, 0.055], ["Ga", 0.5, 0.8338, 0.0553], ["Ga", 0.5013, 0.3335, 0.0549], ["Ga", 0.6648, 0.6668, 0.0556], ["Ga", 0.8342, 0.0012, 0.0548], ["Ga", 0.6681, 0.1674, 0.0537], ["Ga", 0.8327, 0.4979, 0.0556], ["Ga", 0.0021, 0.8358, 0.0556], ["Ga", 0.9999, 0.3323, 0.0548], ["N", 0.0, 0.5, 0.0687], ["N", 0.1667, 0.8333, 0.0687], ["N", 0.0, 0.0, 0.0687], ["N", 0.1667, 0.3333, 0.0687], ["N", 0.3333, 0.6667, 0.0687], ["N", 0.3333, 0.1667, 0.0687], ["N", 0.5, 0.5, 0.0687], ["N", 0.6667, 0.8333, 0.0687], ["N", 0.5, 0.0, 0.0687], ["N", 0.6667, 0.3333, 0.0687], ["N", 0.8333, 0.6667, 0.0687], ["N", 0.8333, 0.1667, 0.0687], ["Ga", 0.0, 0.5, 0.1102], ["Ga", 0.1667, 0.8333, 0.1102], ["Ga", 0.0, 0.0, 0.1102], ["Ga", 0.1667, 0.3333, 0.1102], ["Ga", 0.3333, 0.6667, 0.1102], ["Ga", 0.3333, 0.1667, 0.1102], ["Ga", 0.5, 0.5, 0.1102], ["Ga", 0.6667, 0.8333, 0.1102], ["Ga", 0.5, 0.0, 0.1102], ["Ga", 0.6667, 0.3333, 0.1102], ["Ga", 0.8333, 0.6667, 0.1102], ["Ga", 0.8333, 0.1667, 0.1102], ["N", 0.1667, 0.6667, 0.1238], ["N", 0.3333, 1.0, 0.1238], ["N", 0.1667, 0.1667, 0.1238], ["N", 0.3333, 0.5, 0.1238], ["N", 0.5, 0.8333, 0.1238], ["N", 0.5, 0.3333, 0.1238], ["N", 0.6667, 0.6667, 0.1238], ["N", 0.8333, 1.0, 0.1238], ["N", 0.6667, 0.1667, 0.1238], ["N", 0.8333, 0.5, 0.1238], ["N", 0.0, 0.8333, 0.1238], ["N", 1.0, 0.3333, 0.1238], ["Ga", 0.1667, 0.6667, 0.1654], ["Ga", 0.3333, 1.0, 0.1654], ["Ga", 0.1667, 0.1667, 0.1654], ["Ga", 0.3333, 0.5, 0.1654], ["Ga", 0.5, 0.8333, 0.1654], ["Ga", 0.5, 0.3333, 0.1654], ["Ga", 0.6667, 0.6667, 0.1654], ["Ga", 0.8333, 1.0, 0.1654], ["Ga", 0.6667, 0.1667, 0.1654], ["Ga", 0.8333, 0.5, 0.1654], ["Ga", 0.0, 0.8333, 0.1654], ["Ga", 1.0, 0.3333, 0.1654], ["N", 0.0, 0.5, 0.1789], ["N", 0.1667, 0.8333, 0.1789], ["N", 0.0, 0.0, 0.1789], ["N", 0.1667, 0.3333, 0.1789], ["N", 0.3333, 0.6667, 0.1789], ["N", 0.3333, 0.1667, 0.1789], ["N", 0.5, 0.5, 0.1789], ["N", 0.6667, 0.8333, 0.1789], ["N", 0.5, 0.0, 0.1789], ["N", 0.6667, 0.3333, 0.1789], ["N", 0.8333, 0.6667, 0.1789], ["N", 0.8333, 0.1667, 0.1789], ["Ga", 0.0, 0.5, 0.2205], ["Ga", 0.1667, 0.8333, 0.2205], ["Ga", 0.0, 0.0, 0.2205], ["Ga", 0.1667, 0.3333, 0.2205], ["Ga", 0.3333, 0.6667, 0.2205], ["Ga", 0.3333, 0.1667, 0.2205], ["Ga", 0.5, 0.5, 0.2205], ["Ga", 0.6667, 0.8333, 0.2205], ["Ga", 0.5, 0.0, 0.2205], ["Ga", 0.6667, 0.3333, 0.2205], ["Ga", 0.8333, 0.6667, 0.2205], ["Ga", 0.8333, 0.1667, 0.2205], ["N", 0.1667, 0.6667, 0.2341], ["N", 0.3333, 1.0, 0.2341], ["N", 0.1667, 0.1667, 0.2341], ["N", 0.3333, 0.5, 0.2341], ["N", 0.5, 0.8333, 0.2341], ["N", 0.5, 0.3333, 0.2341], ["N", 0.6667, 0.6667, 0.2341], ["N", 0.8333, 1.0, 0.2341], ["N", 0.6667, 0.1667, 0.2341], ["N", 0.8333, 0.5, 0.2341], ["N", 0.0, 0.8333, 0.2341], ["N", 1.0, 0.3333, 0.2341], ["H", 0.3333, 1.0, 0.2557], ["H", 0.1667, 0.1667, 0.2557], ["H", 0.3333, 0.5, 0.2557], ["H", 0.5, 0.8333, 0.2557], ["H", 0.6667, 0.6667, 0.2557], ["H", 0.6667, 0.1667, 0.2557], ["H", 0.8333, 0.5, 0.2557], ["H", 0.0, 0.8333, 0.2557], ["H", 1.0, 0.3333, 0.2557], ["O", 0.0095, 0.9873, 0.852], ["Ti", 0.1574, 0.6423, 0.6584], ["Ti", 0.0194, 0.3185, 0.6552], ["O", 0.5307, 0.9536, 0.6769], ["Ti", 0.3585, 0.9657, 0.6666], ["Ti", 0.0028, 0.9215, 0.8868], ["O", 0.2153, 0.9042, 0.7312], ["N", 0.2833, 0.7766, 0.6843], ["O", 0.5182, 0.8214, 0.7299], ["B", 0.8116, 0.3891, 0.9458], ["Ti", 0.0541, 0.9031, 0.7079], ["O", 0.9882, 0.6531, 0.673], ["O", 0.5275, 0.7984, 0.8605], ["O", 0.6837, 0.8243, 0.6345], ["O", 0.2492, 0.9501, 0.8586], ["O", 0.319, 0.5556, 0.8116], ["O", 0.9817, 0.3028, 0.7253], ["O", 0.5656, 0.702, 0.6757], ["O", 0.3866, 0.6808, 0.9621], ["Ti", 0.5091, 0.8557, 0.9377], ["Ti", 0.4849, 0.3076, 0.9397], ["O", 0.4595, 0.1981, 0.9105], ["Ti", 0.3596, 0.6844, 0.8848], ["Ti", 0.2078, 0.1744, 0.6607], ["O", 0.3353, 0.169, 0.9621], ["O", 0.2849, 0.6443, 0.634], ["N", 0.0685, 0.0466, 0.7294], ["O", 0.4239, 0.8815, 0.815], ["Ti", 0.3754, 0.3739, 0.7557], ["O", 0.0714, 0.8906, 0.7746], ["Ti", 0.4481, 0.7692, 0.6944], ["O", 0.3085, 0.1728, 0.6321], ["O", 0.1091, 0.5889, 0.7424], ["N", 0.8818, 0.1622, 0.958], ["Ti", 0.6893, 0.9375, 0.8776], ["N", 0.2479, 0.4581, 0.7544], ["Ti", 0.9879, 0.7971, 0.6517], ["O", 0.0585, 0.2518, 0.9072], ["O", 0.6836, 0.8549, 0.9619], ["O", 0.3723, 0.3774, 0.917], ["Ti", 0.8698, 0.0127, 0.6585], ["O", 0.7017, 0.5325, 0.6851], ["O", 0.629, 0.8401, 0.7888], ["Ti", 0.673, 0.8542, 0.7506], ["B", 0.2801, 0.4473, 0.8304], ["O", 0.1048, 0.4708, 0.6805], ["O", 0.3813, 0.2028, 0.7334], ["Ti", 0.8086, 0.3098, 0.7336], ["O", 0.205, 0.3103, 0.8219], ["O", 0.8105, 0.33, 0.6818], ["N", 0.7843, 0.0212, 0.6941], ["O", 0.3043, 0.4774, 0.859], ["O", 0.6555, 0.0782, 0.8675], ["O", 0.7896, 0.2422, 0.769], ["O", 0.1713, 0.8588, 0.9615], ["Ti", 0.1649, 0.4846, 0.7225], ["Ti", 0.9494, 0.1228, 0.7159], ["O", 0.4964, 0.9728, 0.9617], ["Ti", 0.1199, 0.7643, 0.8573], ["O", 0.3566, 0.0058, 0.7828], ["O", 0.1546, 0.8088, 0.6344], ["O", 0.4874, 0.476, 0.9615], ["O", 0.2044, 0.6666, 0.8664], ["B", 0.8563, 0.3735, 0.8906], ["Ti", 0.2364, 0.3465, 0.8904], ["O", 0.9968, 0.9769, 0.6336], ["N", 0.3492, 0.2923, 0.6872], ["O", 0.4705, 0.421, 0.7841], ["B", 0.5934, 0.6974, 0.6472], ["Ti", 0.0092, 0.3207, 0.9383], ["N", 0.7827, 0.9604, 0.842], ["O", 0.2498, 0.5201, 0.9092], ["O", 0.1774, 0.9856, 0.6755], ["Ti", 0.6062, 0.9125, 0.8206], ["O", 0.9089, 0.8529, 0.6817], ["Ti", 0.6924, 0.1195, 0.6838], ["N", 0.675, 0.3576, 0.9559], ["B", 0.7419, 0.2356, 0.7955], ["B", 0.3439, 0.8835, 0.7938], ["O", 0.4404, 0.1287, 0.6899], ["Ti", 0.9298, 0.475, 0.8261], ["Ti", 0.8084, 0.4731, 0.661], ["O", 0.6873, 0.3687, 0.6347], ["O", 0.1727, 0.3897, 0.961], ["Ti", 0.6723, 0.2231, 0.8457], ["N", 0.856, 0.3651, 0.9185], ["O", 0.8517, 0.9237, 0.9018], ["O", 0.1594, 0.3168, 0.6343], ["O", 0.5077, 0.6828, 0.9152], ["N", 0.7572, 0.3523, 0.8115], ["O", 0.3438, 0.5645, 0.7016], ["N", 0.998, 0.9846, 0.9579], ["Ti", 0.7268, 0.5772, 0.7233], ["O", 0.6774, 0.1118, 0.8115], ["O", 0.8441, 0.6632, 0.6319], ["Ti", 0.0984, 0.7561, 0.752], ["O", 0.665, 0.1531, 0.7203], ["O", 0.384, 0.8237, 0.9084], ["O", 0.8472, 0.0217, 0.7524], ["O", 0.7332, 0.7393, 0.7424], ["O", 0.242, 0.7573, 0.7816], ["O", 0.9548, 0.7238, 0.7285], ["Ti", 0.9994, 0.0134, 0.7712], ["Ti", 0.831, 0.9854, 0.9406], ["N", 0.0337, 0.1706, 0.6774], ["N", 0.5272, 0.4918, 0.7259], ["Ti", 0.1682, 0.0045, 0.9462], ["O", 0.6741, 0.9769, 0.9176], ["N", 0.1988, 0.1767, 0.7776], ["O", 0.5256, 0.5673, 0.6351], ["N", 0.9973, 0.0865, 0.8081], ["O", 0.2672, 0.2206, 0.8711], ["O", 0.7687, 0.4496, 0.7375], ["O", 0.4426, 0.0083, 0.6331], ["O", 0.9901, 0.753, 0.8831], ["O", 0.1678, 0.013, 0.9079], ["B", 0.3947, 0.2077, 0.7033], ["O", 0.9821, 0.4699, 0.635], ["Ti", 0.3556, 0.1246, 0.8757], ["Ti", 0.2113, 0.5607, 0.7831], ["Ti", 0.2624, 0.0601, 0.7594], ["O", 0.9347, 0.44, 0.963], ["O", 0.0476, 0.4569, 0.801], ["Ti", 0.3862, 0.5425, 0.9373], ["Ti", 0.4695, 0.4955, 0.6908], ["B", 0.9252, 0.0126, 0.8338], ["O", 0.5089, 0.2148, 0.8531], ["B", 0.1413, 0.1982, 0.8042], ["N", 0.8402, 0.1481, 0.6399], ["N", 0.8562, 0.3754, 0.8624], ["O", 0.003, 0.6646, 0.8277]]}, "definitions": "The barrier for holes is the channel's valence edge less the insulator's, and that for electrons is the insulator's conduction edge less the channel's. By our own rule, the glass's valence edge passes over one filled level for every 20 anions, which in oxides usually puts it 0.2 to 0.7 eV under the highest, and with nitrogen can put it further. Its conduction edge passes over up to as many empty levels that are spread over fewer than ten atoms.", "run_times": ["r²SCAN and HSE06 on the channel's crystal (4 atoms): 11 s on 16 vCPUs (Intel Xeon).", "melt, quench and vibrations of the glass with PET-MAD, 6 runs (109 atoms): 2,207 to 2,312 s each on 4 vCPUs (AMD EPYC).", "r²SCAN relaxation of the glass in the DFT code, 6 runs (109 atoms): 179 to 1,024 s each on 16 vCPUs (AMD EPYC, Intel Xeon).", "levels of the glass in the DFT code, once with HSE06 and twice with dielectric-dependent PBE0, 6 runs (109 atoms): 311 to 602 s each on 16 vCPUs (AMD EPYC, Intel Xeon).", "melt and quench of the insulator on the channel with PET-MAD, 10 runs (299 atoms): 1,542 to 3,973 s each on 16 vCPUs (AMD EPYC).", "r²SCAN relaxation of the stack in the DFT code, 10 runs (389 atoms): 421 to 903 s each on 16 vCPUs (AMD EPYC, Intel Xeon)."]}